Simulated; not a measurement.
{"formula": "ZrFeRhAl", "space_group": "F-43m", "property": "lattice thermal conductivity", "of": {"temperature_K": 300}, "method": {"name": "the phonons' Boltzmann equation with three-phonon, four-phonon and isotope scattering but none by spins, and wave-like tunnelling between branches, on forces from r²SCAN", "program": "The DFT code, phono3py 4.13 and FourPhonon 1.3, with our own scripts for the force constants", "known_error": "In our test of r²SCAN near 300 K on 44 crystals that are bonded in three dimensions, it lay typically 13% above single crystals' measured values and 50% above polycrystals', and one in ten was off by a factor of 2. None of those was a metal or a magnet, or held hydrogen."}, "notes": ["The conductivity is a mean over directions, for the perfect lattice as it is at 0 K, whether or not that survives to this temperature.", "The force constants were fitted to the forces in 62 randomly displaced supercells, without the long-range forces of Born charges, for which the crystal's gap in r²SCAN is too narrow.", "The strongest bonds set the cubic forces' share, which says little of a loosely held atom.", "The carriers' medians are weighted by the heat that each mode carries, and that of the free path needn't be the product of the other two. These medians follow whichever modes still carry the heat, so more scattering can raise them.", "Branches are counted from the lowest at each wavevector.", "The phonons' mesh has 3,375 wavevectors, and a listed mode's share of the heat is that of all its equivalent wavevectors together. The modes nearest Γ also stand for the longer waves that the mesh misses, so their shares, and those of the lowest frequencies, depend on the mesh.", "The grains' walls are taken to scatter every phonon.", "The crystal is taken as perfectly ordered, and any mixing of its elements on one kind of site, as in a solid solution, would usually lower the conductivity, and greatly if their masses differ widely.", "The heat capacity and the diffusivity too are the vibrations' alone.", "Wavevectors q are in the reciprocal axes of the conventional cell.", "The remaining notes are on the crystal's structure and ground state.", "r²SCAN puts the magnetic metals Cr, Fe and Co too low in energy beside many of their compounds, so one that has been made can seem unstable, most of all where that element is among its competing phases.", "r²SCAN can choose the wrong magnetic order, or give one to a crystal that really has none."], "caution": "The crystal's structure or ground state is in some doubt; see the notes after the results.", "values": {"conductivity_W_per_m_K": 19, "isotopically_pure_conductivity_W_per_m_K": 19, "conductivity_in_100_nm_grains_W_per_m_K": 11, "frequency_below_which_heat_is_carried_in_100_nm_grains_cm-1": {"50%": 121, "90%": 225}, "percent_of_heat_by_the_lowest_three_branches_in_100_nm_grains": 72, "lattice_thermal_diffusivity_mm2_per_s": 7.3, "isochoric_heat_capacity_MJ_per_m3_K": 2.56, "heat_carriers": {"median_free_path_nm": 53, "median_speed_km_per_s": 3.2, "median_lifetime_ps": 15, "percent_of_heat_capacity_that_carries_half_the_heat": 2.3}, "frequency_below_which_heat_is_carried_cm-1": {"50%": 103, "90%": 212}, "percent_of_heat_by_frequency_cm-1": {"0 to 25": 5, "25 to 50": 16, "50 to 75": 14, "75 to 100": 14, "100 to 125": 14, "125 to 150": 13, "150 to 175": 4, "175 to 200": 5, "200 to 225": 7, "225 to 250": 4, "over 250": 3}, "percent_of_heat_by_branch": {"1": 21, "2": 24, "3": 35, "4": 3, "5": 3, "6": 4, "7 to 12": 9}, "modes_that_carry_the_most_heat": [{"branch": 3, "at": "q = (1/15, 1/15, 1/15)", "equivalent_wavevectors": 8, "frequency_cm-1": 38, "speed_km_per_s": 6.1, "lifetime_ps": 72, "percent_of_heat": 4.3}, {"branch": 3, "at": "q = (1/5, 1/15, 1/15)", "equivalent_wavevectors": 24, "frequency_cm-1": 72, "speed_km_per_s": 5.7, "lifetime_ps": 28, "percent_of_heat": 3.1}, {"branch": 3, "at": "q = (2/15, 0, 0)", "equivalent_wavevectors": 6, "frequency_cm-1": 44, "speed_km_per_s": 6.0, "lifetime_ps": 76, "percent_of_heat": 3.1}, {"branch": 2, "at": "q = (1/15, 1/15, 1/15)", "equivalent_wavevectors": 8, "frequency_cm-1": 22, "speed_km_per_s": 3.5, "lifetime_ps": 130, "percent_of_heat": 2.5}, {"branch": 1, "at": "q = (1/15, 1/15, 1/15)", "equivalent_wavevectors": 8, "frequency_cm-1": 22, "speed_km_per_s": 3.5, "lifetime_ps": 130, "percent_of_heat": 2.5}, {"branch": 3, "at": "q = (2/15, 2/15, 0)", "equivalent_wavevectors": 12, "frequency_cm-1": 62, "speed_km_per_s": 5.9, "lifetime_ps": 27, "percent_of_heat": 1.8}, {"branch": 3, "at": "q = (1/5, 1/5, 1/15)", "equivalent_wavevectors": 24, "frequency_cm-1": 93, "speed_km_per_s": 5.4, "lifetime_ps": 18, "percent_of_heat": 1.6}, {"branch": 3, "at": "q = (4/15, 2/15, 0)", "equivalent_wavevectors": 24, "frequency_cm-1": 95, "speed_km_per_s": 5.3, "lifetime_ps": 18, "percent_of_heat": 1.5}], "heat_capacity_weighted_anharmonic_linewidth_percent_of_frequency": 0.43, "cubic_forces_at_classical_thermal_displacements_percent_of_harmonic": 11, "four_phonon_percent_of_heat_carrying_phonons_scattering": 4, "tunnelling_percent_of_conductivity": 0}, "structure": {"cell": {"a": 6.178}, "sites": [["Zr", "4a", 0, 0, 0], ["Fe", "4c", 0.25, 0.25, 0.25], ["Rh", "4d", 0.75, 0.75, 0.75], ["Al", "4b", 0.5, 0.5, 0.5]], "relaxed_in": "r²SCAN", "starting_structure": "a calculated one from the Open Quantum Materials Database"}, "ground_state": {"method": "r²SCAN", "program": "dft", "energy_above_hull_meV_per_atom": 93, "magnetic_order": "antiferromagnetic"}, "notes_on_the_results": {"notes": ["The forces are those of the antiferromagnetic state that was calculated, at 0 K. Its spins then have less symmetry than the crystal, so the fit averages the force constants over their domains, and misses the harmonic forces by 1.1%. Heat that the spins carry is left out, and so is their scattering of phonons. That scattering would lower the lattice's part, above all where the spins are disordered. In our test at 300 K, MnF₂, MnO and MnTe, and NiO and Fe₂O₃ with a U, came out at 0.7 to 1.4 times their measured conductivities, but Cr₂O₃ at 3.4 times.", "The conductivity would be 4% higher without four-phonon scattering, and 4% lower in the relaxation-time approximation.", "Our own correction for the longest sound waves, which phono3py's mesh samples poorly, gives 8% of the conductivity.", "By the fitted force constants, the lowest optical mode at Γ is 217 cm⁻¹, with 58% of its kinetic energy on Rh and 31% on Fe; and the lowest mode of the waves that double the cell, at L, is 120 cm⁻¹, moving the atoms mostly across the wavevector, with 54% of its kinetic energy on Rh and 36% on Zr. A mode can be low because its atoms are heavy, so these shares needn't show which atom is held most loosely.", "A separate calculation of its harmonic spectrum, by frozen waves, found no imaginary mode at its own wavevectors.", "The remaining notes are on the crystal's structure and ground state.", "Calculated moments can open a gap as narrow as this crystal's in one that is really a metal, as r²SCAN's do in TaSe₂, though a real gap may also be wider."]}, "run_times": {"this_property": ["Drawing of randomly displaced supercells: 1 s on 4 vCPUs (AMD EPYC).", "r²SCAN single point, 66 runs (spin-polarised): from 35 s (24 atoms, 54 k-points) to 3.1 min (40 atoms, 80 k-points) on 16 vCPUs (AMD EPYC), summing to 81 min.", "phono3py and FourPhonon, phonon Boltzmann transport with three-phonon scattering and randomly sampled four-phonon processes, after a fit of force constants to given forces (4 atoms, 3,375 three-phonon q-points): 2.5 min on 16 vCPUs (AMD EPYC).", "Together these used 22 vCPU-hours."]}}